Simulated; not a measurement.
{"formula": "Ba(OH)Cl", "space_group": "Pnma", "property": "Seebeck coefficient against doping and temperature", "of": {"carriers": "electrons"}, "method": {"name": "Boltzmann equation at a constant relaxation time, on HSE06's bands with spin–orbit coupling", "program": "The DFT code and BoltzTraP2 26.3.1", "known_error": "In our only tests with gaps over 1 eV in r²SCAN, on three oxides and TiCoSb, whose gaps reach 2.2 eV, it fell short of all 14 measured coefficients, typically by a third. Our tests had bands that were fitted to HSE06's levels at fewer k-points. Our checks add no k-points between the lines that a note describes, so a value can occasionally be off by several times what they show, above all where many bands cross near an edge, as in a supercell."}, "notes": ["Each mass is that of one parabolic band with as many electrons and the same conductivity or Seebeck coefficient.", "The values without an axis are for grains of all orientations side by side.", "While one sign of carrier conducts, the coefficient depends on how the relaxation time changes with energy, and not on its length. The second set of values has scattering in proportion to the density of states, which in doped crystals missed measurements by more, nearly always falling short, and sometimes had the wrong sign.", "Doping only moves the Fermi level in the static crystal's bands, which is crude at 10²¹ per cm³. Phonon drag and polarons are left out, and whether the crystal can be so doped or so heated isn't calculated.", "The remaining notes are on the crystal's structure and ground state.", "The gap in r²SCAN is typically 20 to 30% too narrow, by our tests."], "structure": {"cell": {"a": 7.398, "b": 4.709, "c": 8.342}, "sites": [["Ba", "4c", 0.1886, 0.25, 0.1102], ["O", "4c", 0.3369, 0.25, 0.4281], ["H", "4c", 0.2106, 0.25, 0.4577], ["Cl", "4c", 0.493, 0.25, 0.8303]], "relaxed_in": "r²SCAN", "starting_structure": "a calculated one from the Materials Project"}, "values": {"net_doping_per_cm3": [1e+18, 1e+19, 1e+20, 1e+21], "seebeck_coefficient_microvolt_per_K": {"300 K": [-421, -229, -78, -35], "600 K": [-516, -321, -148, -70], "900 K": [-585, -389, -208, -104]}, "seebeck_coefficient_with_scattering_by_density_of_states_microvolt_per_K": {"300 K": [-375, -186, -47, 43], "600 K": [-460, -265, -91, 29], "900 K": [-511, -314, -128, 8]}, "seebeck_coefficient_by_axis_microvolt_per_K": {"a": {"300 K": [-421, -228, -78, -48], "600 K": [-517, -322, -150, -86], "900 K": [-592, -395, -216, -118]}, "b": {"300 K": [-422, -230, -81, -41], "600 K": [-522, -327, -155, -82], "900 K": [-598, -402, -222, -121]}, "c": {"300 K": [-419, -227, -77, 4], "600 K": [-511, -315, -138, -17], "900 K": [-565, -368, -181, -41]}}, "conductivity_over_relaxation_time_1e18_per_ohm_m_s": {"300 K": [0.049, 0.49, 4.7, 34], "600 K": [0.047, 0.47, 4.6, 32], "900 K": [0.044, 0.44, 4.2, 31]}, "conductivity_over_relaxation_time_by_axis_1e18_per_ohm_m_s": {"a": {"300 K": [0.054, 0.54, 5.2, 43], "600 K": [0.053, 0.52, 5.1, 42], "900 K": [0.05, 0.5, 4.8, 39]}, "b": {"300 K": [0.042, 0.42, 4.2, 37], "600 K": [0.042, 0.42, 4.2, 36], "900 K": [0.041, 0.41, 4.0, 34]}, "c": {"300 K": [0.05, 0.5, 4.7, 20], "600 K": [0.047, 0.47, 4.4, 20], "900 K": [0.042, 0.42, 3.9, 18]}}, "fermi_level_above_the_conduction_band_bottom_eV": {"300 K": [-0.06, 0.01, 0.13, 0.44], "600 K": [-0.18, -0.05, 0.11, 0.42], "900 K": [-0.32, -0.14, 0.07, 0.38]}, "conductivity_mass_in_electron_masses": {"300 K": [0.58, 0.58, 0.6, 0.84], "600 K": [0.6, 0.6, 0.62, 0.87], "900 K": [0.64, 0.64, 0.67, 0.92]}, "seebeck_mass_in_electron_masses": {"300 K": [0.57, 0.57, 0.59, 1.2], "600 K": [0.6, 0.6, 0.64, 1.2], "900 K": [0.68, 0.68, 0.74, 1.3]}, "highest_power_factor_over_relaxation_time_1e10_W_per_m_K2_s": {"300 K": 4.0, "600 K": 16, "900 K": 33}, "doping_at_that_power_factor_per_cm3": {"300 K": 1e+21, "600 K": 1e+21, "900 K": 1e+21}, "seebeck_coefficient_at_that_power_factor_microvolt_per_K": {"300 K": -35, "600 K": -70, "900 K": -104}, "with_a_coefficient_of_at_least_100_microvolt_per_K": {"highest_power_factor_over_relaxation_time_1e10_W_per_m_K2_s": {"300 K": 3.1, "600 K": 11}, "doping_at_that_power_factor_per_cm3": {"300 K": 4e+19, "600 K": 3e+20}, "seebeck_coefficient_at_that_power_factor_microvolt_per_K": {"300 K": -131, "600 K": -100}}, "gap_of_these_bands_eV": 6.56}, "ground_state": {"method": "r²SCAN", "program": "dft", "energy_above_hull_meV_per_atom": 0, "magnetic_order": "none"}, "notes_on_the_results": {"notes": ["HSE06's levels were calculated at every k-point. A rough fit to them, from r²SCAN's bands, served only to choose the first of those k-points.", "The bands have a gap of 6.56 eV, against a gap of 5.63 eV in r²SCAN with spin–orbit coupling.", "Within 0.3 eV of their bottom, the conduction bands have minima at Γ (one valley) and at Γ (one valley, 0.21 eV higher).", "The sums count the calculated bands' states within 1.2 eV of the band edges, with BoltzTraP2's limit on the Fermi function's argument (fd._FD_XMAX) set to 60. For the second set, our script finds the mean squared velocity at each energy in bins of 0.005 meV, on up to eight randomly shifted k-meshes.", "BoltzTraP2 interpolated the bands from 371 k-points that symmetry leaves distinct, and misses further points near the edges by about 1 meV. The crystal's lattice planes lie up to 8.3 Å apart, so each k-point near a band edge was put on a line of 12 across the zone, at right angles to those planes. As a check, the sums were repeated with lines of half as many, and with a Fourier series that is smoother from one line to the next, each time with other random shifts. That changes the given tables of Seebeck coefficients and conductivities by 3% or less, with a coefficient's size taken as at least 86 μV/K and at most 500.", "The highest power factor is sought among the dopings of 10¹⁷ to 10²¹ per cm³ that give the coefficient the carriers' own sign, and leave the Fermi level within 0.5 eV of the gap. At 300, 600 and 900 K it is still rising at one of those limits. At 300 and 600 K its coefficient is under 100 μV/K in size, so the carriers' own conduction of heat would leave a poor thermoelectric."]}, "run_times": {"this_property": ["r²SCAN+SOC single point with band energies, 6 runs (16 atoms, 45 k-points): from 10 s (bands at 27 k-points) to 37 s (bands at 85 k-points) on 16 vCPUs (AMD EPYC), summing to 91 s.", "Gaussian-process model of a hybrid's correction to the bands, 5 runs: 1 to 4 s each on 4 vCPUs (AMD EPYC), summing to 10 s.", "HSE06+SOC single point with band energies, 4 runs (16 atoms, 18 k-points, light settings): from 74 s (bands at 13 k-points) to 97 s (bands at 18 k-points) on 16 vCPUs (AMD EPYC), summing to 5.8 min.", "HSE06+SOC single point with band energies, 4 runs (16 atoms, 18 k-points, light settings): from 17 min (bands at 119 k-points) to 22 min (bands at 85 k-points) on 16 vCPUs (Intel Xeon), summing to 78 min.", "BoltzTraP2, band interpolation and Boltzmann transport, 3 runs (16 atoms, 18 bands): from 31 s to 53 s (both of those: 371 irreducible k-points) on 4 vCPUs (Intel Xeon), summing to 2.1 min.", "BoltzTraP2, band interpolation and search for valleys (16 atoms, 18 bands, 124 irreducible k-points): 2 s on 4 vCPUs (Intel Xeon).", "Together these used 23 vCPU-hours."]}}